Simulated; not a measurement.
{"formula": "TbTaO4", "space_group": "P2/c", "property": "band gap", "method": {"name": "HSE06, without phonons or spin–orbit coupling, but for the values that name the coupling", "program": "our DFT code"}, "notes": ["HSE06's band edges were sought on its k-mesh, at points where the ground state's bands lie at or near their edges, and where its own levels pointed to a narrower gap. So a place that symmetry doesn't fix is usually taken from those bands, and is only rough.", "Real 4f levels can lie within the gap, and absorb light below it.", "Coordinates of k are in the reciprocal axes of the conventional cell.", "The remaining notes are on the crystal's structure and ground state.", "Tb is calculated as trivalent, with its 4f electrons held in the core, so their moment and levels are left out. Its PAW file is pslibrary's, regenerated with an added f projector that was set by agreement with VASP.", "The ground state's values with spin–orbit coupling are our DFT code's without it, plus the changes that VASP finds in r²SCAN, since our DFT code can't add it with our PAW files that hold 4f electrons in the core."], "structure": {"cell": {"a": 5.13, "b": 5.462, "c": 5.323, "beta": 96.57}, "sites": [["Tb", "2e", 0, 0.2352, 0.25], ["Ta", "2f", 0.5, 0.6945, 0.25], ["O", "4g", 0.252, 0.0838, 0.6008], ["O", "4g", 0.2684, 0.4381, 0.9902]], "relaxed_in": "r²SCAN", "starting_structure": "a calculated one from the Materials Project"}, "values": {"band_gap_eV": 5.68, "gap_type": "indirect", "valence_top_at": "Γ", "conduction_bottom_at": "near k = (0.34, 0.5, 0.36)", "least_direct_gap_eV": 6.11, "least_direct_gap_at": "near k = (0.34, 0.31, 0.32)", "band_gap_with_spin_orbit_eV": 5.63, "least_direct_gap_with_spin_orbit_eV": 6.06}, "measured": ["Measured on TbTaO4 (C2/c): band gap 4.0 eV (optical transmittance)."], "ground_state": {"method": "r²SCAN", "program": "our DFT code", "energy_above_hull_meV_per_atom": 0, "band_gap_eV": 4.56, "band_gap_with_spin_orbit_eV": 4.51, "magnetic_order_without_4f_moments": "none"}, "notes_on_the_results": {"notes": ["The gap with spin–orbit coupling is HSE06's, less the 0.05 eV that the coupling takes from the gap in VASP's r²SCAN on this structure. That is only an estimate. The least direct gap with it is estimated in the same way. The coupling can't be added in our DFT code, since our PAW files with 4f electrons in the core are only scalar-relativistic."], "on_the_method": {"known_error": "In our tests on 35 oxides of early transition metals to which it gave over 4 eV, HSE06's gap was always wider than the measured one, mostly an edge of absorption, by 1.0 eV on average."}}, "run_times": {"this_property": ["Our DFT code, HSE06 single point with band energies (12 atoms, 40 k-points, bands at 8 k-points): 67 s on 16 vCPUs (AMD EPYC)."]}}